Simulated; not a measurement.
{"formula": "FeSeO4", "space_group": "Cmcm", "property": "infrared spectrum", "method": {"name": "r²SCAN+U (U = 2.5 eV on Fe), from the harmonic vibrations at Γ and the Born charges, with those charges from Berry phases, and with the electronic permittivity in HSE06", "program": "dft", "known_error": "In our tests of r²SCAN on 200 measured infrared and Raman lines of 41 crystals, half of the frequencies were within 1.6% and nine in ten within 7%, soft ones worst, but no intensity was compared with a measurement; none of those tests was on a magnet."}, "notes": ["In our tests HSE06's electronic permittivity was 5% below the measured one in MnO, and 7 to 25% below PBEsol+U's in four oxides.", "By symmetry, the optical modes are 5Ag + 4B1g + 2B2g + 4B3g, seen in Raman spectra alone; 5B1u + 6B2u + 4B3u, seen in infrared spectra alone; and 3Au, seen in neither.", "Only a few kinds of bond are examined in naming a mode's motion, so it may also stretch others.", "The lines are at their harmonic, transverse frequencies. Stability away from Γ wasn't calculated. Intensities are areas, averaged over directions and for a mole of the formula as it's written. A relative one has the largest as 100, and is null where symmetry forbids the line. Brackets give the direction of the field that is absorbed. Only the main shares of the kinetic energy are given.", "The remaining notes are on the crystal's structure and ground state.", "In our tests on oxides, the gap in r²SCAN with a U missed measured ones by 0.5 eV on average, and was about as often too wide as too narrow.", "r²SCAN+U can choose the wrong magnetic order, or give one to a crystal that really has none."], "values": {"infrared_active_lines": 15, "strongest_line_cm-1": 772, "its_intensity_km_per_mol": 669, "total_intensity_km_per_mol": 2859, "highest_polar_longitudinal_frequency_cm-1": 943, "lines": [{"frequency_cm-1": 110, "symmetry": "B3g", "relative_intensity": null, "raman_active": true, "kinetic_energy": "Se 56%, O 44%", "motion": "shifts SeO₄ groups"}, {"frequency_cm-1": 136, "symmetry": "Au", "relative_intensity": null, "raman_active": false, "kinetic_energy": "Fe 88%"}, {"frequency_cm-1": 137, "symmetry": "B3u (∥ a)", "relative_intensity": 9, "raman_active": false, "kinetic_energy": "O 79%, Fe 20%", "motion": "turns SeO₄ groups"}, {"frequency_cm-1": 143, "symmetry": "B1u (∥ c)", "relative_intensity": 3, "raman_active": false, "kinetic_energy": "Fe 61%, O 38%"}, {"frequency_cm-1": 146, "symmetry": "B1g", "relative_intensity": null, "raman_active": true, "kinetic_energy": "O 70%, Se 30%", "motion": "shifts SeO₄ groups"}, {"frequency_cm-1": 170, "symmetry": "B1u (∥ c)", "relative_intensity": 5, "raman_active": false, "kinetic_energy": "Fe 74%, Se 20%"}, {"frequency_cm-1": 171, "symmetry": "Ag", "relative_intensity": null, "raman_active": true, "kinetic_energy": "Se 60%, O 40%", "motion": "shifts SeO₄ groups"}, {"frequency_cm-1": 182, "symmetry": "B1g", "relative_intensity": null, "raman_active": true, "kinetic_energy": "O 69%, Se 31%", "motion": "turns SeO₄ groups"}, {"frequency_cm-1": 182, "symmetry": "Au", "relative_intensity": null, "raman_active": false, "kinetic_energy": "O 88%", "motion": "turns SeO₄ groups"}, {"frequency_cm-1": 200, "symmetry": "B3u (∥ a)", "relative_intensity": 31, "raman_active": false, "kinetic_energy": "O 52%, Fe 45%", "motion": "stretches Fe–O"}, {"frequency_cm-1": 229, "symmetry": "B2u (∥ b)", "relative_intensity": 11, "raman_active": false, "kinetic_energy": "Fe 87%"}, {"frequency_cm-1": 262, "symmetry": "B2g", "relative_intensity": null, "raman_active": true, "kinetic_energy": "O 100%", "motion": "turns SeO₄ groups"}, {"frequency_cm-1": 272, "symmetry": "B2u (∥ b)", "relative_intensity": 8, "raman_active": false, "kinetic_energy": "Fe 71%, O 16%"}, {"frequency_cm-1": 313, "symmetry": "B3g", "relative_intensity": null, "raman_active": true, "kinetic_energy": "O 90%", "motion": "turns SeO₄ groups"}, {"frequency_cm-1": 335, "symmetry": "B1u (∥ c)", "relative_intensity": 19, "raman_active": false, "kinetic_energy": "O 70%, Fe 30%", "motion": "turns SeO₄ groups"}, {"frequency_cm-1": 339, "symmetry": "Ag", "relative_intensity": null, "raman_active": true, "kinetic_energy": "O 98%", "motion": "bends SeO₄ groups"}, {"frequency_cm-1": 368, "symmetry": "B3u (∥ a)", "relative_intensity": 11, "raman_active": false, "kinetic_energy": "O 58%, Se 35%", "motion": "bends SeO₄ groups"}, {"frequency_cm-1": 369, "symmetry": "B2u (∥ b)", "relative_intensity": 3, "raman_active": false, "kinetic_energy": "O 72%, Se 22%", "motion": "bends SeO₄ groups"}, {"frequency_cm-1": 383, "symmetry": "B2g", "relative_intensity": null, "raman_active": true, "kinetic_energy": "O 100%", "motion": "bends SeO₄ groups"}, {"frequency_cm-1": 391, "symmetry": "Ag", "relative_intensity": null, "raman_active": true, "kinetic_energy": "O 82%, Se 18%", "motion": "bends SeO₄ groups"}, {"frequency_cm-1": 392, "symmetry": "B1g", "relative_intensity": null, "raman_active": true, "kinetic_energy": "O 81%, Se 19%", "motion": "bends SeO₄ groups"}, {"frequency_cm-1": 393, "symmetry": "Au", "relative_intensity": null, "raman_active": false, "kinetic_energy": "O 100%", "motion": "bends SeO₄ groups"}, {"frequency_cm-1": 405, "symmetry": "B2u (∥ b)", "relative_intensity": 40, "raman_active": false, "kinetic_energy": "O 88%", "motion": "bends SeO₄ groups"}, {"frequency_cm-1": 482, "symmetry": "B1u (∥ c)", "relative_intensity": 30, "raman_active": false, "kinetic_energy": "O 74%, Se 19%", "motion": "bends SeO₄ groups"}, {"frequency_cm-1": 492, "symmetry": "B3g", "relative_intensity": null, "raman_active": true, "kinetic_energy": "O 87%", "motion": "bends SeO₄ groups"}, {"frequency_cm-1": 766, "symmetry": "B1g", "relative_intensity": null, "raman_active": true, "kinetic_energy": "O 80%, Se 20%", "motion": "stretches Se–O antisymmetrically"}, {"frequency_cm-1": 771, "symmetry": "Ag", "relative_intensity": null, "raman_active": true, "kinetic_energy": "O 88%", "motion": "stretches Se–O"}, {"frequency_cm-1": 772, "symmetry": "B3u (∥ a)", "relative_intensity": 100, "raman_active": false, "kinetic_energy": "O 79%, Se 21%", "motion": "stretches Se–O antisymmetrically"}, {"frequency_cm-1": 780, "symmetry": "B2u (∥ b)", "relative_intensity": 30, "raman_active": false, "kinetic_energy": "O 90%", "motion": "stretches Se–O"}, {"frequency_cm-1": 867, "symmetry": "Ag", "relative_intensity": null, "raman_active": true, "kinetic_energy": "O 91%", "motion": "stretches Se–O"}, {"frequency_cm-1": 877, "symmetry": "B2u (∥ b)", "relative_intensity": 65, "raman_active": false, "kinetic_energy": "O 90%", "motion": "stretches Se–O"}, {"frequency_cm-1": 887, "symmetry": "B1u (∥ c)", "relative_intensity": 66, "raman_active": false, "kinetic_energy": "O 81%, Se 19%", "motion": "stretches Se–O antisymmetrically"}, {"frequency_cm-1": 922, "symmetry": "B3g", "relative_intensity": null, "raman_active": true, "kinetic_energy": "O 78%, Se 22%", "motion": "stretches Se–O antisymmetrically"}]}, "structure": {"cell": {"a": 5.547, "b": 8.262, "c": 6.613}, "sites": [["Fe", "4a", 0, 0, 0], ["Se", "4c", 0, 0.3512, 0.25], ["O", "8f", 0, 0.2448, 0.0421], ["O", "8g", 0.2455, 0.468, 0.25]], "relaxed_in": "r²SCAN+U (U = 2.5 eV on Fe)", "starting_structure": "a calculated one from the Materials Project"}, "ground_state": {"method": "r²SCAN+U", "program": "dft", "energy_above_hull_meV_per_atom": 76, "magnetic_order": "antiferromagnetic"}, "notes_on_the_results": {"notes": ["The Born charges, as means over directions and each element's atoms, are 2.50 for Fe, 3.63 for Se and −1.53 for O. A line's dipole needn't follow from the mean Born charges, since their principal values run from −2.48 to −0.97 for O."]}, "run_times": {"this_property": ["r²SCAN+U finite-difference Γ-point phonons with their ground state (12 atoms, 100 k-points, spin-polarised): 4.7 min on 16 vCPUs (Intel Xeon).", "r²SCAN+U single point with Berry-phase polarisation, 14 runs (12 atoms, 180 k-points, spin-polarised): 6 to 40 s each on 16 vCPUs, summing to 4.1 min.", "HSE06 single point (12 atoms, 32 k-points, spin-polarised): 68 s on 16 vCPUs (AMD EPYC).", "HSE06 DFPT permittivity and Born charges with their ground state (12 atoms, 32 k-points, further k-points of its own for the field's response, spin-polarised): 2.8 min on 16 vCPUs (AMD EPYC).", "Together these used 3.4 vCPU-hours."]}}